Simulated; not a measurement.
{"formula": "Cs2NaAcI6", "space_group": "Fm-3m", "property": "electric field gradients and quadrupole couplings", "method": {"name": "r²SCAN+rVV10", "program": "dft", "known_error": "In our tests on 74 crystals, 83 quadrupole couplings of various elements lay typically 10% from the measured ones, and within 25% four times in five, though small ones can be far off."}, "notes": ["The gradients are for atoms at rest. Vzz is the tensor's principal value of largest size. A coupling is the size of eQVzz/h, for the isotope's tabulated quadrupole moment Q (Stone, IAEA, INDC(NDS)-0833, 2021).", "Spin–orbit coupling is left out, which can move the gradients at and beside I. In our tests it moved some heavy elements' by next to nothing, and Bi's in Bi₂Se₃ by over half.", "The remaining notes are on the crystal's structure and ground state.", "The gap of a halide in r²SCAN+rVV10 is typically 25 to 35% too narrow, by our tests.", "With spin–orbit coupling a gap in r²SCAN+rVV10 is usually too narrow, so it needn't be nearer the real one than the gap without."], "values": {"sites": {"Cs": {"Vzz_1e21_V_per_m2": 0.0}, "Na": {"Vzz_1e21_V_per_m2": 0.0}, "Ac": {"Vzz_1e21_V_per_m2": 0.0}, "I": {"Vzz_1e21_V_per_m2": 6.2, "asymmetry": 0.0, "Vzz_axis": "along ⟨100⟩ (along its bonds to Ac and Na)", "isotope": "127I", "quadrupole_coupling_size_MHz": 103, "highest_NQR_line_MHz": 31.0}}}, "structure": {"cell": {"a": 12.528}, "sites": [["Cs", "8c", 0.25, 0.25, 0.25], ["Na", "4a", 0, 0, 0], ["Ac", "4b", 0.5, 0.5, 0.5], ["I", "24e", 0.244, 0, 0]], "relaxed_in": "r²SCAN+rVV10", "starting_structure": "a guess, made by putting other elements into another crystal's structure, and relaxing or resizing it with learned potentials"}, "ground_state": {"method": "r²SCAN+rVV10", "program": "dft", "energy_above_hull_meV_per_atom": 69, "magnetic_order": "none"}, "notes_on_the_results": {"notes": ["Among the atoms of I, Vzz lies along 3 different directions.", "By Löwdin's projections, I's p orbital along the axis of Vzz holds 1.76 electrons, and the two across it 1.83 each on average. These counts move charge from anions to cations, so they compare only between sites with like neighbours, and to about 0.03 electron. In our tests an imbalance of under 0.2 electron followed the gradient poorly."]}, "run_times": {"this_property": ["r²SCAN+rVV10 single point with electric field gradients (10 atoms, 5×5×5 k-mesh): 14 s on 4 vCPUs (AMD EPYC).", "r²SCAN+rVV10 single point (10 atoms, 5×5×5 k-mesh): 21 s on 4 vCPUs (AMD EPYC).", "Together these used 2.3 vCPU-minutes."]}}